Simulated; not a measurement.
{"formula": "TbAuGe", "space_group": "P6_3mc", "property": "Bader charges", "method": {"name": "r²SCAN, with Bader's analysis of the density", "program": "our DFT code", "known_error": "In our tests on ten compounds of lanthanides with 4f in the core, our DFT code's charge on the lanthanide was 0.03 to 0.08 e higher than VASP's, and no other element's differed by more."}, "notes": ["A Bader charge is not an oxidation state: in a salt it's usually smaller, and in an alloy it also counts how the atoms share the space.", "Our own script averages the atoms' charges, and gives any maximum of the density on a bond between two like atoms of a non-metal or metalloid to those atoms.", "Electrons between the atoms, as in an electride, count as an atom's unless the density has a maximum there.", "The values leave out spin–orbit coupling.", "The remaining notes are on the crystal's structure and ground state.", "Tb is calculated as trivalent, with its 4f electrons held in the core, so their moment and levels are left out. Its PAW file is pslibrary's, regenerated with an added f projector that was set by agreement with VASP.", "The ground state's values with spin–orbit coupling are our DFT code's without it, plus the changes that VASP finds in r²SCAN, since our DFT code can't add it with our PAW files that hold 4f electrons in the core."], "values": {"mean_charges_e": {"Tb": 1.67, "Au": -1.17, "Ge": -0.5}, "mean_basin_volumes_Å3": {"Tb": 16.8, "Au": 25.3, "Ge": 20.7}}, "structure": {"cell": {"a": 4.429, "c": 7.402}, "sites": [["Tb", "2a", 0, 0, 0], ["Au", "2b", "1/3", "2/3", 0.215], ["Ge", "2b", "1/3", "2/3", 0.791]], "relaxed_in": "r²SCAN", "starting_structure": "a calculated one from the Materials Project"}, "ground_state": {"method": "r²SCAN", "program": "our DFT code", "energy_above_hull_meV_per_atom": 0, "magnetic_order_without_4f_moments": "none"}, "run_times": {"this_property": ["Our DFT code, r²SCAN single point with Bader charges (6 atoms, 847 k-points): 22 s on 4 vCPUs (AMD EPYC)."]}}